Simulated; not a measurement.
{"series": "on several surfaces: first TaCl₅ binds at X–H and loses Cl as HCl; and in this step H₂O replaces the grafted group's Cl with OH, releasing HCl", "what_changes": "the surface", "about": "These values are gathered from the members' own records, and the series may have further members that aren't given here. A pair of members is compared in the methods that have both. The methods disagree on it if two put it in opposite orders, each by more than any stated margin, and it's otherwise too close to tell if one is within that margin. Signs are counted likewise. A percentage is null where the mean size is within the margin. Agreement between methods doesn't show that they're right.", "quantities": [{"quantity": "the barrier from the lowest earlier minimum on the surface to the saddle, in eV", "methods_and_checks": ["Plane-wave PAW DFT on slabs in the DFT code, with no zero-point terms. A learned potential proposed the structures, r²SCAN+rVV10 converged them, and any other method is a single point on those. This sort of step missed our check against measurements. Against 4 measured apparent activation energies, of silanes with silica's OH and of water with Al–CH₃, with zero-point terms added, r²SCAN+rVV10 was off by 0.27 eV on average (31% of their mean size), and too low in 2. On the same structures the error was 0.26 eV (30%) in HSE06-D3(BJ), 0.28 eV (33%) in rev-vdW-DF2, 0.48 eV (56%) in RPBE. Of 5 differences over 0.3 eV between those cases, r²SCAN+rVV10 had the right sign in 3, and was off by 0.45 eV (55%) on average. One reference was measured in supercritical CO₂, and one is our slope through two measured rates. No barrier of a metal precursor, or on a nitride, was checked. As a rough test of energies, one molecule's ligand exchanges in r²SCAN+rVV10 released this share of a whole cycle's measured heat, which includes the film's condensation: 72% for Al₂O₃. RPBE has no dispersion term, so can put a state that dispersion binds, as it does a large adsorbed molecule, far too high. The methods' agreement is therefore also counted without it."], "members": [{"member": "amorphous InGaZnO₄ with 6.9 OH per nm²", "note": "Its own record lists a doubt. It lies at whichever site of one amorphous patch its own search chose, so a difference from another member can be that of their sites.", "r²SCAN+rVV10": 1.29, "HSE06-D3(BJ)": 1.24, "rev-vdW-DF2": 1.1, "RPBE": 0.52, "ωB97M-V": 1.23}, {"member": "hydroxylated hexagonal La₂O₃(0001), with 10.0 OH per nm²", "note": "Its value was withheld."}, {"member": "α-cristobalite SiO₂(101) with 4.9 single silanols per nm²", "note": "Its own record lists a doubt.", "r²SCAN+rVV10": 1.04, "HSE06-D3(BJ)": 1.01, "rev-vdW-DF2": 0.91, "RPBE": 0.76, "ωB97M-V": 1.08}], "agreement": {"margin": 0.03, "all methods but RPBE": {"on_each_member's_sign": {"agree": 2, "disagree": 0}, "on_each_pair's_order": {"agree": 1, "disagree": 0}}, "all methods": {"on_each_member's_sign": {"agree": 2, "disagree": 0}, "on_each_pair's_order": {"agree": 0, "disagree": 1}}, "HSE06-D3(BJ) against r²SCAN+rVV10": {"on_each_member's_sign": {"agree": 2, "disagree": 0}, "on_each_pair's_order": {"agree": 1, "disagree": 0}, "mean_difference": -0.04, "mean_absolute_difference_as_percent_of_the_mean_size": 3.4, "mean_absolute_difference_in_changes_between_members_as_percent_of_their_mean_size": 8.0}, "rev-vdW-DF2 against r²SCAN+rVV10": {"on_each_member's_sign": {"agree": 2, "disagree": 0}, "on_each_pair's_order": {"agree": 1, "disagree": 0}, "mean_difference": -0.16, "mean_absolute_difference_as_percent_of_the_mean_size": 13.7, "mean_absolute_difference_in_changes_between_members_as_percent_of_their_mean_size": 24.0}, "ωB97M-V against r²SCAN+rVV10": {"on_each_member's_sign": {"agree": 2, "disagree": 0}, "on_each_pair's_order": {"agree": 1, "disagree": 0}, "mean_difference": -0.01, "mean_absolute_difference_as_percent_of_the_mean_size": 4.3, "mean_absolute_difference_in_changes_between_members_as_percent_of_their_mean_size": 40.0}, "RPBE against r²SCAN+rVV10": {"on_each_member's_sign": {"agree": 2, "disagree": 0}, "on_each_pair's_order": {"agree": 0, "disagree": 1}, "mean_difference": -0.525, "mean_absolute_difference_as_percent_of_the_mean_size": 45.1, "mean_absolute_difference_in_changes_between_members_as_percent_of_their_mean_size": 196.0}}}, {"quantity": "the largest rise on the whole way from the reactants to the products, any desorption included, in eV", "methods_and_checks": ["Plane-wave PAW DFT on slabs in the DFT code, with no zero-point terms. A learned potential proposed the structures, r²SCAN+rVV10 converged them, and any other method is a single point on those. This sort of step missed our check against measurements. Against 4 measured apparent activation energies, of silanes with silica's OH and of water with Al–CH₃, with zero-point terms added, r²SCAN+rVV10 was off by 0.27 eV on average (31% of their mean size), and too low in 2. On the same structures the error was 0.26 eV (30%) in HSE06-D3(BJ), 0.28 eV (33%) in rev-vdW-DF2, 0.48 eV (56%) in RPBE. Of 5 differences over 0.3 eV between those cases, r²SCAN+rVV10 had the right sign in 3, and was off by 0.45 eV (55%) on average. One reference was measured in supercritical CO₂, and one is our slope through two measured rates. No barrier of a metal precursor, or on a nitride, was checked. As a rough test of energies, one molecule's ligand exchanges in r²SCAN+rVV10 released this share of a whole cycle's measured heat, which includes the film's condensation: 72% for Al₂O₃. RPBE has no dispersion term, so can put a state that dispersion binds, as it does a large adsorbed molecule, far too high. The methods' agreement is therefore also counted without it."], "members": [{"member": "amorphous InGaZnO₄ with 6.9 OH per nm²", "note": "Its own record lists a doubt. It lies at whichever site of one amorphous patch its own search chose, so a difference from another member can be that of their sites.", "r²SCAN+rVV10": 1.29, "HSE06-D3(BJ)": 1.24, "rev-vdW-DF2": 1.1, "RPBE": 0.52, "ωB97M-V": 1.23}, {"member": "hydroxylated hexagonal La₂O₃(0001), with 10.0 OH per nm²", "note": "Its value was withheld."}, {"member": "α-cristobalite SiO₂(101) with 4.9 single silanols per nm²", "note": "Its own record lists a doubt.", "r²SCAN+rVV10": 1.31, "HSE06-D3(BJ)": 1.26, "rev-vdW-DF2": 1.14, "RPBE": 0.76, "ωB97M-V": 1.26}], "agreement": {"margin": 0.03, "all methods but RPBE": {"on_each_member's_sign": {"agree": 2, "disagree": 0}, "on_each_pair's_order": {"agree": 0, "disagree": 0, "too_close_to_tell": 1}}, "all methods": {"on_each_member's_sign": {"agree": 2, "disagree": 0}, "on_each_pair's_order": {"agree": 0, "disagree": 0, "too_close_to_tell": 1}}, "HSE06-D3(BJ) against r²SCAN+rVV10": {"on_each_member's_sign": {"agree": 2, "disagree": 0}, "on_each_pair's_order": {"agree": 0, "disagree": 0, "too_close_to_tell": 1}, "mean_difference": -0.05, "mean_absolute_difference_as_percent_of_the_mean_size": 3.8, "mean_absolute_difference_in_changes_between_members_as_percent_of_their_mean_size": null}, "rev-vdW-DF2 against r²SCAN+rVV10": {"on_each_member's_sign": {"agree": 2, "disagree": 0}, "on_each_pair's_order": {"agree": 0, "disagree": 0, "too_close_to_tell": 1}, "mean_difference": -0.18, "mean_absolute_difference_as_percent_of_the_mean_size": 13.8, "mean_absolute_difference_in_changes_between_members_as_percent_of_their_mean_size": null}, "ωB97M-V against r²SCAN+rVV10": {"on_each_member's_sign": {"agree": 2, "disagree": 0}, "on_each_pair's_order": {"agree": 0, "disagree": 0, "too_close_to_tell": 1}, "mean_difference": -0.055, "mean_absolute_difference_as_percent_of_the_mean_size": 4.2, "mean_absolute_difference_in_changes_between_members_as_percent_of_their_mean_size": null}, "RPBE against r²SCAN+rVV10": {"on_each_member's_sign": {"agree": 2, "disagree": 0}, "on_each_pair's_order": {"agree": 0, "disagree": 0, "too_close_to_tell": 1}, "mean_difference": -0.66, "mean_absolute_difference_as_percent_of_the_mean_size": 50.8, "mean_absolute_difference_in_changes_between_members_as_percent_of_their_mean_size": null}}}, {"quantity": "the saddle's energy from the gas, in eV", "methods_and_checks": ["Plane-wave PAW DFT on slabs in the DFT code, with no zero-point terms. A learned potential proposed the structures, r²SCAN+rVV10 converged them, and any other method is a single point on those. This sort of step missed our check against measurements. Against 4 measured apparent activation energies, of silanes with silica's OH and of water with Al–CH₃, with zero-point terms added, r²SCAN+rVV10 was off by 0.27 eV on average (31% of their mean size), and too low in 2. On the same structures the error was 0.26 eV (30%) in HSE06-D3(BJ), 0.28 eV (33%) in rev-vdW-DF2, 0.48 eV (56%) in RPBE. Of 5 differences over 0.3 eV between those cases, r²SCAN+rVV10 had the right sign in 3, and was off by 0.45 eV (55%) on average. One reference was measured in supercritical CO₂, and one is our slope through two measured rates. No barrier of a metal precursor, or on a nitride, was checked. As a rough test of energies, one molecule's ligand exchanges in r²SCAN+rVV10 released this share of a whole cycle's measured heat, which includes the film's condensation: 72% for Al₂O₃. RPBE has no dispersion term, so can put a state that dispersion binds, as it does a large adsorbed molecule, far too high. The methods' agreement is therefore also counted without it."], "members": [{"member": "amorphous InGaZnO₄ with 6.9 OH per nm²", "note": "Its own record lists a doubt. It lies at whichever site of one amorphous patch its own search chose, so a difference from another member can be that of their sites.", "r²SCAN+rVV10": 0.09, "HSE06-D3(BJ)": 0.16, "rev-vdW-DF2": 0.15, "RPBE": 0.54, "ωB97M-V": 0.09}, {"member": "hydroxylated hexagonal La₂O₃(0001), with 10.0 OH per nm²", "note": "Its value was withheld."}, {"member": "α-cristobalite SiO₂(101) with 4.9 single silanols per nm²", "note": "Its own record lists a doubt.", "r²SCAN+rVV10": -0.2, "HSE06-D3(BJ)": -0.22, "rev-vdW-DF2": -0.22, "RPBE": -0.16, "ωB97M-V": -0.09}], "agreement": {"margin": 0.03, "all methods but RPBE": {"on_each_member's_sign": {"agree": 2, "disagree": 0}, "on_each_pair's_order": {"agree": 1, "disagree": 0}}, "all methods": {"on_each_member's_sign": {"agree": 2, "disagree": 0}, "on_each_pair's_order": {"agree": 1, "disagree": 0}}, "HSE06-D3(BJ) against r²SCAN+rVV10": {"on_each_member's_sign": {"agree": 2, "disagree": 0}, "on_each_pair's_order": {"agree": 1, "disagree": 0}, "mean_difference": 0.025, "mean_absolute_difference_as_percent_of_the_mean_size": 31.0, "mean_absolute_difference_in_changes_between_members_as_percent_of_their_mean_size": 31.0}, "rev-vdW-DF2 against r²SCAN+rVV10": {"on_each_member's_sign": {"agree": 2, "disagree": 0}, "on_each_pair's_order": {"agree": 1, "disagree": 0}, "mean_difference": 0.02, "mean_absolute_difference_as_percent_of_the_mean_size": 27.6, "mean_absolute_difference_in_changes_between_members_as_percent_of_their_mean_size": 27.6}, "ωB97M-V against r²SCAN+rVV10": {"on_each_member's_sign": {"agree": 2, "disagree": 0}, "on_each_pair's_order": {"agree": 1, "disagree": 0}, "mean_difference": 0.055, "mean_absolute_difference_as_percent_of_the_mean_size": 37.9, "mean_absolute_difference_in_changes_between_members_as_percent_of_their_mean_size": 37.9}, "RPBE against r²SCAN+rVV10": {"on_each_member's_sign": {"agree": 2, "disagree": 0}, "on_each_pair's_order": {"agree": 1, "disagree": 0}, "mean_difference": 0.245, "mean_absolute_difference_as_percent_of_the_mean_size": 169.0, "mean_absolute_difference_in_changes_between_members_as_percent_of_their_mean_size": 141.4}}}, {"quantity": "the adsorption energy, in eV", "methods_and_checks": ["Plane-wave PAW DFT on slabs in the DFT code, with no zero-point terms. A learned potential proposed the structures, r²SCAN+rVV10 converged them, and any other method is a single point on those. This sort of step missed our check against measurements. Against 4 measured apparent activation energies, of silanes with silica's OH and of water with Al–CH₃, with zero-point terms added, r²SCAN+rVV10 was off by 0.27 eV on average (31% of their mean size), and too low in 2. On the same structures the error was 0.26 eV (30%) in HSE06-D3(BJ), 0.28 eV (33%) in rev-vdW-DF2, 0.48 eV (56%) in RPBE. Of 5 differences over 0.3 eV between those cases, r²SCAN+rVV10 had the right sign in 3, and was off by 0.45 eV (55%) on average. One reference was measured in supercritical CO₂, and one is our slope through two measured rates. No barrier of a metal precursor, or on a nitride, was checked. As a rough test of energies, one molecule's ligand exchanges in r²SCAN+rVV10 released this share of a whole cycle's measured heat, which includes the film's condensation: 72% for Al₂O₃. RPBE has no dispersion term, so can put a state that dispersion binds, as it does a large adsorbed molecule, far too high. The methods' agreement is therefore also counted without it."], "members": [{"member": "amorphous InGaZnO₄ with 6.9 OH per nm²", "note": "Its own record lists a doubt. In its adsorbed state a bond of the surface's own has already changed. It lies at whichever site of one amorphous patch its own search chose, so a difference from another member can be that of their sites.", "r²SCAN+rVV10": -1.21, "HSE06-D3(BJ)": -1.08, "rev-vdW-DF2": -0.95, "RPBE": 0.02, "ωB97M-V": -1.14}, {"member": "hydroxylated hexagonal La₂O₃(0001), with 10.0 OH per nm²", "note": "Its own record lists a doubt. In its adsorbed state a bond of the surface's own has already changed.", "r²SCAN+rVV10": -0.89, "HSE06-D3(BJ)": -0.81, "rev-vdW-DF2": -0.76, "RPBE": -0.34, "ωB97M-V": -0.83}, {"member": "α-cristobalite SiO₂(101) with 4.9 single silanols per nm²", "note": "Its own record lists a doubt. In its adsorbed state a bond of the surface's own has already changed.", "r²SCAN+rVV10": -1.23, "HSE06-D3(BJ)": -1.23, "rev-vdW-DF2": -1.13, "RPBE": -0.92, "ωB97M-V": -1.17}], "agreement": {"margin": 0.03, "all methods but RPBE": {"on_each_member's_sign": {"agree": 3, "disagree": 0}, "on_each_pair's_order": {"agree": 2, "disagree": 0, "too_close_to_tell": 1}}, "all methods": {"on_each_member's_sign": {"agree": 2, "disagree": 0, "too_close_to_tell": 1}, "on_each_pair's_order": {"agree": 1, "disagree": 1, "too_close_to_tell": 1}}, "HSE06-D3(BJ) against r²SCAN+rVV10": {"on_each_member's_sign": {"agree": 3, "disagree": 0}, "on_each_pair's_order": {"agree": 2, "disagree": 0, "too_close_to_tell": 1}, "mean_difference": 0.07, "mean_absolute_difference_as_percent_of_the_mean_size": 6.3, "mean_absolute_difference_in_changes_between_members_as_percent_of_their_mean_size": 38.2}, "rev-vdW-DF2 against r²SCAN+rVV10": {"on_each_member's_sign": {"agree": 3, "disagree": 0}, "on_each_pair's_order": {"agree": 2, "disagree": 0, "too_close_to_tell": 1}, "mean_difference": 0.163, "mean_absolute_difference_as_percent_of_the_mean_size": 14.7, "mean_absolute_difference_in_changes_between_members_as_percent_of_their_mean_size": 47.1}, "ωB97M-V against r²SCAN+rVV10": {"on_each_member's_sign": {"agree": 3, "disagree": 0}, "on_each_pair's_order": {"agree": 2, "disagree": 0, "too_close_to_tell": 1}, "mean_difference": 0.0633, "mean_absolute_difference_as_percent_of_the_mean_size": 5.7, "mean_absolute_difference_in_changes_between_members_as_percent_of_their_mean_size": 2.9}, "RPBE against r²SCAN+rVV10": {"on_each_member's_sign": {"agree": 2, "disagree": 0, "too_close_to_tell": 1}, "on_each_pair's_order": {"agree": 1, "disagree": 1, "too_close_to_tell": 1}, "mean_difference": 0.697, "mean_absolute_difference_as_percent_of_the_mean_size": 62.8, "mean_absolute_difference_in_changes_between_members_as_percent_of_their_mean_size": 270.6}}}, {"quantity": "the reaction energy, in eV", "methods_and_checks": ["Plane-wave PAW DFT on slabs in the DFT code, with no zero-point terms. A learned potential proposed the structures, r²SCAN+rVV10 converged them, and any other method is a single point on those. This sort of step missed our check against measurements. Against 4 measured apparent activation energies, of silanes with silica's OH and of water with Al–CH₃, with zero-point terms added, r²SCAN+rVV10 was off by 0.27 eV on average (31% of their mean size), and too low in 2. On the same structures the error was 0.26 eV (30%) in HSE06-D3(BJ), 0.28 eV (33%) in rev-vdW-DF2, 0.48 eV (56%) in RPBE. Of 5 differences over 0.3 eV between those cases, r²SCAN+rVV10 had the right sign in 3, and was off by 0.45 eV (55%) on average. One reference was measured in supercritical CO₂, and one is our slope through two measured rates. No barrier of a metal precursor, or on a nitride, was checked. As a rough test of energies, one molecule's ligand exchanges in r²SCAN+rVV10 released this share of a whole cycle's measured heat, which includes the film's condensation: 72% for Al₂O₃. RPBE has no dispersion term, so can put a state that dispersion binds, as it does a large adsorbed molecule, far too high. The methods' agreement is therefore also counted without it."], "members": [{"member": "amorphous InGaZnO₄ with 6.9 OH per nm²", "note": "Its own record lists a doubt. It lies at whichever site of one amorphous patch its own search chose, so a difference from another member can be that of their sites.", "r²SCAN+rVV10": 0.11, "HSE06-D3(BJ)": 0.19, "rev-vdW-DF2": 0.12, "RPBE": 0.13, "ωB97M-V": 0.07}, {"member": "hydroxylated hexagonal La₂O₃(0001), with 10.0 OH per nm²", "note": "Its own record lists a doubt.", "r²SCAN+rVV10": 0.17, "HSE06-D3(BJ)": 0.29, "rev-vdW-DF2": 0.15, "RPBE": 0.17, "ωB97M-V": 0.16}, {"member": "α-cristobalite SiO₂(101) with 4.9 single silanols per nm²", "note": "Its own record lists a doubt.", "r²SCAN+rVV10": -0.27, "HSE06-D3(BJ)": -0.22, "rev-vdW-DF2": -0.26, "RPBE": -0.31, "ωB97M-V": -0.28}], "agreement": {"margin": 0.03, "all methods but RPBE": {"on_each_member's_sign": {"agree": 3, "disagree": 0}, "on_each_pair's_order": {"agree": 2, "disagree": 0, "too_close_to_tell": 1}}, "all methods": {"on_each_member's_sign": {"agree": 3, "disagree": 0}, "on_each_pair's_order": {"agree": 2, "disagree": 0, "too_close_to_tell": 1}}, "HSE06-D3(BJ) against r²SCAN+rVV10": {"on_each_member's_sign": {"agree": 3, "disagree": 0}, "on_each_pair's_order": {"agree": 3, "disagree": 0}, "mean_difference": 0.0833, "mean_absolute_difference_as_percent_of_the_mean_size": 45.5, "mean_absolute_difference_in_changes_between_members_as_percent_of_their_mean_size": 15.9}, "rev-vdW-DF2 against r²SCAN+rVV10": {"on_each_member's_sign": {"agree": 3, "disagree": 0}, "on_each_pair's_order": {"agree": 2, "disagree": 0, "too_close_to_tell": 1}, "mean_difference": 0.0, "mean_absolute_difference_as_percent_of_the_mean_size": 7.3, "mean_absolute_difference_in_changes_between_members_as_percent_of_their_mean_size": 6.8}, "ωB97M-V against r²SCAN+rVV10": {"on_each_member's_sign": {"agree": 3, "disagree": 0}, "on_each_pair's_order": {"agree": 3, "disagree": 0}, "mean_difference": -0.02, "mean_absolute_difference_as_percent_of_the_mean_size": 10.9, "mean_absolute_difference_in_changes_between_members_as_percent_of_their_mean_size": 6.8}, "RPBE against r²SCAN+rVV10": {"on_each_member's_sign": {"agree": 3, "disagree": 0}, "on_each_pair's_order": {"agree": 3, "disagree": 0}, "mean_difference": -0.00667, "mean_absolute_difference_as_percent_of_the_mean_size": 10.9, "mean_absolute_difference_in_changes_between_members_as_percent_of_their_mean_size": 13.6}}}]}